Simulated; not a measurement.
{"formula": "ZrSnSe3S", "space_group": "Pmn2_1", "property": "effective masses", "method": {"name": "r²SCAN+rVV10 without spin–orbit coupling or phonons, as the bare bands' conductivity masses, averaged over each edge's carriers at 300 K", "program": "The DFT code and BoltzTraP2 26.3.1", "known_error": "Our tests don't cover masses that fail their checks, or that are from a gap under 0.1 eV."}, "caution": "Some of these results are doubtful; see the notes after them.", "structure": {"cell": {"a": 3.757, "b": 6.654, "c": 12.349}, "sites": [["Zr", "2a", 0, 0.0731, 0], ["Sn", "2a", 0, 0.4392, 0.4728], ["Se", "2a", 0, 0.4261, 0.1111], ["Se", "2a", 0, 0.7475, 0.8572], ["Se", "2a", 0, 0.7767, 0.3587], ["S", "2a", 0, 0.0866, 0.6029]], "relaxed_in": "r²SCAN+rVV10", "starting_structure": "a calculated one from the Open Quantum Materials Database"}, "values": {"electron_mass_mₑ": null, "hole_mass_mₑ": null}, "ground_state": {"method": "r²SCAN+rVV10", "program": "dft", "energy_above_hull_meV_per_atom": 74, "magnetic_order": "none"}, "notes_on_the_results": {"notes": ["Carrier masses, by BoltzTraP2 on the DFT code's bands in r²SCAN+rVV10 without spin–orbit coupling, whose gap is 0.06 eV. They are averaged over the carriers in all of a band edge's valleys at 300 K, with one relaxation time. Below, k is in the reciprocal axes of the conventional cell. The figures in these notes are only a guide, and aren't given as values.", "Electrons, whose edge lies at a point near k = (0.47, 0.5, 0): 0.30 mₑ along b, 0.45 along a and 3.35 along c, with a harmonic mean of 0.51. Within the layers the mass runs from 0.30 mₑ along b to 0.45 along a, with a harmonic mean of 0.36. Their density-of-states mass, with all bands and valleys, is 1.10 mₑ. At the edge's own wavevector, the next band lies 0.10 eV higher. Among the states within 0.1 eV of the edge, that vertical distance falls to zero.", "Holes, whose edge lies at Γ: 0.29 mₑ along a, 1.39 along c and 3.84 along b, with a harmonic mean of 0.67. Within the layers the mass runs from 0.29 mₑ along a to 3.84 along b, with a harmonic mean of 0.53. Their density-of-states mass, with all bands and valleys, is 1.41 mₑ. At the edge's own wavevector, the next band lies 0.06 eV lower. Among the states within 0.1 eV of the edge, that vertical distance falls to zero.", "With a gap under 0.1 eV the masses are unsure, since a slight error in the levels could close it, or change a light mass greatly.", "The remaining notes are on the crystal's structure and ground state.", "In r²SCAN+rVV10, a gap as narrow as this crystal's is often half the real one, or less.", "Spin–orbit coupling takes the ground state's density of states at the Fermi level from 0.00 to 0.04 per eV per atom."]}, "run_times": {"this_property": ["r²SCAN+rVV10 single point with band energies, 6 runs (12 atoms, 162 k-points): from 13 s (bands at 42 k-points) to 61 s (bands at 320 k-points) on 16 vCPUs (AMD EPYC), summing to 3.5 min.", "r²SCAN+rVV10 single point with band energies (12 atoms, 162 k-points, bands at 1 k-point): 31 s on 4 vCPUs (AMD EPYC).", "BoltzTraP2, band interpolation and Boltzmann transport (12 atoms, 7 bands, 674 irreducible k-points): 16 s on 4 vCPUs (Intel Xeon).", "Together these used 59 vCPU-minutes."]}}